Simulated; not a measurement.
{"material": "amorphous Mg₀.₇Hf₀.₃O₁.₃ on monolayer MoS₂", "family": "amorphous insulators on monolayer channels", "design": {"channel": "MoS2", "host": "Mg", "guest": "Hf", "share": 0.3, "nitrogen": 0}, "what": "one periodic stack of amorphous Mg₀.₇Hf₀.₃O₁.₃ and monolayer MoS₂, with two interfaces", "formula": "Hf17Mg39Mo12H8O77S24", "method": "A stack is periodic, with one perfect trigonal prismatic sheet of 12 formula units between the two faces of a film of the insulator. The film was melted and quenched alone by the learned potential PET-MAD, with every mass set to 25 u, and four hydrogens on each face, which extra anions balance (two H₂O in an oxide). Restraints kept it within 21 Å, the anions apart, and each hydrogen on an anion near its face. That potential, with D3's dispersion, laid the sheet on the film and set the stack's height. Then r²SCAN+rVV10 relaxed its atoms for up to about eight steps at Γ, and r²SCAN at one other k-point lined up the sheet and the film's middle by the potentials at their atoms. The insulator's edges are medians over 6 cells of the glass alone, which PET-MAD quenched and r²SCAN relaxed. They are from PBE0 with 1/ε∞ of exact exchange, in one snapshot of PET-MAD's zero-point and 300 K vibrations. The sheet is cut from the 2H crystal, as r²SCAN+rVV10 relaxes that. Its edges are the free sheet's in HSE06, each moved as spin–orbit coupling moves r²SCAN's. The code is our DFT code, but for the crystal, the spin–orbit shifts and the glass's ε∞, which are VASP's.", "check_against_measurements": {"summary": "This method failed its check, against 20 barriers for holes by photoemission on MoS₂ and WS₂ of one or more layers. A change of insulator was 1.31 eV off (root mean square), where 0.5 was allowed and predicting no change gives 1.28. The values were 1.0 eV off, and the worst, one each of TiO₂ and ZnO, 2.5 eV. Three changes of channel on silica were 0.95 eV off, against 0.57. Six conduction edges by internal photoemission were from 0.4 eV too low to 1.4 eV too high. These figures are from before hydrogen was tethered to the anions in the melt. The channel's gap, which the barrier for electrons subtracts, is unchecked, as are the density, the permittivity and the bonds.", "properties": {}}, "caveats": ["The barriers rest on the dipoles of the film's faces, which the potential and the assumed amount of hydrogen set, and the standard errors leave that out. The potential feels no long-range field, and nothing keeps a film unpolarised. So a stack's barriers are for the film's middle, between faces whose own can differ by 2 eV. An insulator that is grown on a sheet may meet it quite differently, and its screening of the sheet's gap isn't included.", "A stack has a gap if r²SCAN gives it over 0.3 eV at its one k-point. The others are averaged in, and the mean is unsound if they are the majority.", "By our own rule, a cell is partly crystallised if its cations' strongest Bragg peak is over half a perfect crystal's. Glassy ones have 0.15 to 0.4 of it, and some lie between.", "The hybrid's gaps of these glasses can miss those of real films by about 2 eV either way. Silica's is 9.9 eV against a measured 8.9 (Afanas'ev and Stesmans, 2000).", "The quick quench leaves defects in some films, such as molecules of water, or silicon with under four anions."], "this_stack": {"electron_barrier_ev": 3.161, "hole_barrier_ev": 0.743, "r2scan_gap_at_one_k_point_ev": 1.289}, "mean_of_all_stacks": {"electron_barrier_ev": 3.022, "hole_barrier_ev": 0.886, "percent_with_a_gap": 100.0}, "partly_crystallised": false, "strongest_bragg_peak_of_the_cations": 0.201, "closest_pair_across_without_hydrogen": {"atoms": "S–O", "angstrom": 2.97}, "hydrogens_on_no_anion": 0, "oxygens_with_two_or_more_hydrogens": 0, "quench_ps": 15.0, "structure_from_learned_potential": {"lattice_angstrom": [[11.0, 0.0, 0.0], [-5.5, 9.526, 0.0], [0.0, 0.0, 23.68]], "sites_fractional": [["Mo", 0.1695, 0.6849, 0.0659], ["S", 0.8358, 0.3483, 0.0004], ["S", 0.8363, 0.3506, 0.1319], ["Mo", 0.3369, 0.0174, 0.0661], ["S", 0.005, 0.6863, 0.0006], ["S", 0.0036, 0.6848, 0.1318], ["Mo", 0.169, 0.1841, 0.0657], ["S", 0.8355, 0.8514, 0.0006], ["S", 0.8351, 0.8501, 0.1321], ["Mo", 0.3369, 0.5179, 0.0649], ["S", 0.0018, 0.1824, 0.0004], ["S", 0.0034, 0.1836, 0.1322], ["Mo", 0.5037, 0.8502, 0.0661], ["S", 0.1679, 0.5165, 0.9999], ["S", 0.1683, 0.5176, 0.1294], ["Mo", 0.5033, 0.3498, 0.0653], ["S", 0.1692, 0.0176, 0.0003], ["S", 0.1698, 0.0179, 0.1315], ["Mo", 0.6691, 0.6856, 0.0654], ["S", 0.3363, 0.3501, 0.9997], ["S", 0.3382, 0.3522, 0.1307], ["Mo", 0.8359, 0.0171, 0.0665], ["S", 0.5035, 0.685, 0.9995], ["S", 0.5023, 0.6832, 0.1315], ["Mo", 0.6698, 0.1833, 0.0663], ["S", 0.3371, 0.85, 0.0012], ["S", 0.3367, 0.8504, 0.1315], ["Mo", 0.8389, 0.5174, 0.0653], ["S", 0.5042, 0.1834, 0.0001], ["S", 0.5032, 0.1842, 0.1319], ["Mo", 0.0022, 0.8507, 0.0661], ["S", 0.6703, 0.5179, 0.0002], ["S", 0.6725, 0.5196, 0.1289], ["Mo", 0.0012, 0.3482, 0.0659], ["S", 0.6699, 0.0174, 0.0006], ["S", 0.669, 0.0169, 0.1321], ["O", 0.5866, 0.1832, 0.3071], ["O", 0.2673, 0.6701, 0.3571], ["O", 0.7696, 0.1202, 0.7301], ["O", 0.9127, 0.9589, 0.3006], ["Mg", 0.6055, 0.9291, 0.7577], ["O", 0.6462, 0.5091, 0.7052], ["O", 0.5222, 0.078, 0.4513], ["O", 0.3877, 0.7862, 0.8625], ["O", 0.1312, 0.1833, 0.7052], ["Hf", 0.8424, 0.1993, 0.8042], ["O", 0.5898, 0.1061, 0.5761], ["Hf", 0.2804, 0.3147, 0.5451], ["Hf", 0.3064, 0.9893, 0.442], ["O", 0.8102, 0.7572, 0.3823], ["O", 0.5596, 0.1974, 0.6958], ["O", 0.8499, 0.5304, 0.8945], ["O", 0.5897, 0.8222, 0.5128], ["Mg", 0.7724, 0.2988, 0.5577], ["Mg", 0.8598, 0.9322, 0.6227], ["Mg", 0.9296, 0.1175, 0.5409], ["Mg", 0.2551, 0.8496, 0.8094], ["O", 0.6553, 0.3571, 0.5143], ["Mg", 0.3473, 0.8421, 0.6883], ["Mg", 0.1865, 0.7089, 0.5434], ["O", 0.2386, 0.1937, 0.2597], ["O", 0.0473, 0.7856, 0.345], ["O", 0.2395, 0.0764, 0.3738], ["Mg", 0.5759, 0.0184, 0.3755], ["Mg", 0.1626, 0.0199, 0.8659], ["Mg", 0.8227, 0.7016, 0.6942], ["O", 0.8335, 0.3941, 0.7766], ["Mg", 0.0972, 0.7947, 0.6494], ["Hf", 0.0447, 0.5318, 0.7556], ["O", 0.0786, 0.182, 0.3677], ["Hf", 0.713, 0.8031, 0.4517], ["O", 0.2563, 0.4699, 0.2435], ["Mg", 0.4483, 0.6609, 0.3663], ["Mg", 0.4201, 0.6346, 0.4976], ["O", 0.2872, 0.0457, 0.5222], ["Hf", 0.8903, 0.693, 0.8363], ["Hf", 0.4151, 0.4467, 0.2779], ["O", 0.322, 0.9856, 0.8817], ["O", 0.8421, 0.478, 0.3112], ["O", 0.0562, 0.6831, 0.8143], ["O", 0.2509, 0.6889, 0.7483], ["O", 0.6728, 0.5334, 0.8261], ["O", 0.9697, 0.6022, 0.447], ["Mg", 0.026, 0.2489, 0.6572], ["O", 0.0666, 0.4329, 0.6874], ["Mg", 0.8704, 0.5829, 0.5184], ["O", 0.5521, 0.6405, 0.2975], ["O", 0.7949, 0.329, 0.6401], ["Mg", 0.6096, 0.012, 0.5109], ["Mg", 0.6865, 0.2743, 0.443], ["Hf", 0.0117, 0.9656, 0.3745], ["O", 0.0444, 0.4198, 0.3946], ["Hf", 0.8704, 0.612, 0.3835], ["Hf", 0.5271, 0.5199, 0.7715], ["Hf", 0.1903, 0.2808, 0.7857], ["Hf", 0.2067, 0.7876, 0.3074], ["O", 0.3646, 0.309, 0.4693], ["O", 0.9577, 0.868, 0.878], ["O", 0.71, 0.7451, 0.6375], ["O", 0.4068, 0.5278, 0.6833], ["O", 0.9555, 0.4798, 0.5524], ["O", 0.5577, 0.7232, 0.7641], ["O", 0.9935, 0.8991, 0.665], ["Hf", 0.9467, 0.2144, 0.4215], ["O", 0.2742, 0.9496, 0.255], ["Mg", 0.4755, 0.1895, 0.5527], ["O", 0.7071, 0.9869, 0.8309], ["O", 0.3927, 0.3068, 0.752], ["Mg", 0.7204, 0.816, 0.3196], ["O", 0.3452, 0.478, 0.8116], ["Mg", 0.4581, 0.3824, 0.6687], ["O", 0.0829, 0.2589, 0.4894], ["O", 0.0953, 0.6007, 0.2708], ["Hf", 0.1338, 0.4667, 0.316], ["Mg", 0.1571, 0.6178, 0.431], ["Mg", 0.0333, 0.9808, 0.7433], ["O", 0.8131, 0.1873, 0.4971], ["O", 0.7386, 0.6512, 0.4967], ["O", 0.6914, 0.2017, 0.8553], ["O", 0.6853, 0.437, 0.4006], ["O", 0.7677, 0.1915, 0.3852], ["O", 0.1949, 0.998, 0.7858], ["Mg", 0.6316, 0.3807, 0.3204], ["O", 0.8594, 0.7984, 0.7714], ["O", 0.2717, 0.9677, 0.6727], ["O", 0.2296, 0.5777, 0.4997], ["Mg", 0.7168, 0.3822, 0.8449], ["O", 0.8676, 0.9128, 0.5356], ["Mg", 0.7275, 0.3864, 0.7067], ["Mg", 0.9796, 0.5016, 0.6332], ["O", 0.1612, 0.3758, 0.5937], ["O", 0.5243, 0.6179, 0.4338], ["O", 0.9851, 0.1076, 0.8022], ["Mg", 0.0769, 0.4138, 0.5279], ["O", 0.8769, 0.9996, 0.427], ["Mg", 0.552, 0.7219, 0.6795], ["O", 0.3735, 0.9519, 0.3566], ["O", 0.058, 0.371, 0.7983], ["Hf", 0.375, 0.1113, 0.3065], ["O", 0.9717, 0.288, 0.2836], ["O", 0.1072, 0.1108, 0.5766], ["Mg", 0.7958, 0.2649, 0.3086], ["O", 0.2179, 0.6938, 0.6256], ["O", 0.4466, 0.9649, 0.7753], ["O", 0.852, 0.107, 0.6183], ["O", 0.0744, 0.9165, 0.4498], ["Mg", 0.5682, 0.4663, 0.4687], ["O", 0.6134, 0.8594, 0.3779], ["O", 0.4533, 0.5166, 0.5503], ["O", 0.9544, 0.6148, 0.6923], ["O", 0.5692, 0.41, 0.2452], ["O", 0.2554, 0.8068, 0.4678], ["Mg", 0.2849, 0.2851, 0.3929], ["O", 0.3769, 0.2576, 0.6049], ["O", 0.0351, 0.7583, 0.565], ["Mg", 0.3824, 0.0966, 0.7415], ["Mg", 0.8432, 0.9281, 0.8326], ["Hf", 0.0653, 0.9359, 0.5311], ["O", 0.2189, 0.2192, 0.8655], ["O", 0.5452, 0.8974, 0.6745], ["Mg", 0.5303, 0.0065, 0.8544], ["Mg", 0.2501, 0.534, 0.649], ["O", 0.4359, 0.3181, 0.3352], ["Mg", 0.2004, 0.0931, 0.6468], ["Mg", 0.6453, 0.6818, 0.5632], ["O", 0.3016, 0.4499, 0.3465], ["Mg", 0.0376, 0.1544, 0.2815], ["Hf", 0.6632, 0.1159, 0.6563], ["Mg", 0.3731, 0.6634, 0.8008], ["H", 0.2305, 0.4884, 0.2066], ["H", 0.9238, 0.5274, 0.2849], ["H", 0.6238, 0.4534, 0.2116], ["H", 0.2298, 0.1589, 0.2215], ["H", 0.3612, 0.7453, 0.8994], ["H", 0.295, 0.2923, 0.8864], ["H", 0.3154, 0.9432, 0.918], ["H", 0.9288, 0.5296, 0.9111]]}, "structure_after_r2scan": {"lattice_angstrom": [[11.0, 0.0, 0.0], [-5.5, 9.526, 0.0], [0.0, 0.0, 23.68]], "sites_fractional": [["Mo", 0.2731, 0.7859, 0.0657], ["S", 0.9415, 0.4504, 0.0012], ["S", 0.9391, 0.4499, 0.1327], ["Mo", 0.4409, 0.118, 0.0654], ["S", 0.1043, 0.7829, 0.0], ["S", 0.1061, 0.7843, 0.132], ["Mo", 0.2721, 0.2839, 0.0656], ["S", 0.939, 0.9515, 0.0005], ["S", 0.9408, 0.9516, 0.1327], ["Mo", 0.4408, 0.6186, 0.0658], ["S", 0.1052, 0.2841, 0.0], ["S", 0.1056, 0.2823, 0.1322], ["Mo", 0.607, 0.9508, 0.0661], ["S", 0.2726, 0.6173, 0.0005], ["S", 0.2744, 0.6208, 0.131], ["Mo", 0.6063, 0.4506, 0.0662], ["S", 0.2727, 0.1174, 0.9997], ["S", 0.2736, 0.1169, 0.1307], ["Mo", 0.7733, 0.7849, 0.0669], ["S", 0.4399, 0.4511, 0.9998], ["S", 0.4384, 0.4506, 0.1316], ["Mo", 0.9396, 0.1176, 0.0664], ["S", 0.6079, 0.7846, 0.9999], ["S", 0.6063, 0.7846, 0.1325], ["Mo", 0.7731, 0.2839, 0.0659], ["S", 0.4421, 0.9518, 0.9997], ["S", 0.4402, 0.9519, 0.1318], ["Mo", 0.9394, 0.6169, 0.0664], ["S", 0.6074, 0.2853, 0.9996], ["S", 0.6065, 0.2833, 0.1317], ["Mo", 0.1056, 0.9502, 0.0658], ["S", 0.7729, 0.6188, 0.0009], ["S", 0.7728, 0.617, 0.1326], ["Mo", 0.1063, 0.4501, 0.0669], ["S", 0.7737, 0.1175, 0.9999], ["S", 0.7726, 0.1174, 0.1324], ["O", 0.5653, 0.1653, 0.3015], ["O", 0.2424, 0.646, 0.356], ["O", 0.7413, 0.0938, 0.7315], ["O", 0.8902, 0.9326, 0.2998], ["Mg", 0.5745, 0.9032, 0.7588], ["O", 0.6178, 0.4815, 0.7067], ["O", 0.498, 0.0532, 0.4512], ["O", 0.3652, 0.7592, 0.8666], ["O", 0.1002, 0.1563, 0.7053], ["Hf", 0.8125, 0.1713, 0.8061], ["O", 0.5636, 0.0817, 0.5763], ["Hf", 0.2513, 0.2887, 0.5442], ["Hf", 0.2814, 0.9637, 0.4415], ["O", 0.786, 0.7312, 0.3829], ["O", 0.5319, 0.171, 0.6957], ["O", 0.8226, 0.5003, 0.8963], ["O", 0.5624, 0.7967, 0.5125], ["Mg", 0.7461, 0.2736, 0.5586], ["Mg", 0.8307, 0.9013, 0.6209], ["Mg", 0.9061, 0.0933, 0.5411], ["Mg", 0.2208, 0.8225, 0.808], ["O", 0.6312, 0.3332, 0.5141], ["Mg", 0.3141, 0.8095, 0.6872], ["Mg", 0.1551, 0.6789, 0.5427], ["O", 0.2185, 0.1761, 0.2582], ["O", 0.0248, 0.759, 0.3441], ["O", 0.2176, 0.0533, 0.3727], ["Mg", 0.5519, 0.9906, 0.3776], ["Mg", 0.1253, 0.9904, 0.8638], ["Mg", 0.7934, 0.6734, 0.6948], ["O", 0.8029, 0.3648, 0.7783], ["Mg", 0.0663, 0.7665, 0.6491], ["Hf", 0.015, 0.5036, 0.7568], ["O", 0.056, 0.1573, 0.3667], ["Hf", 0.6902, 0.7791, 0.4532], ["O", 0.2367, 0.4495, 0.2394], ["Mg", 0.424, 0.6381, 0.3667], ["Mg", 0.3913, 0.6096, 0.4963], ["O", 0.2617, 0.0197, 0.5212], ["Hf", 0.8567, 0.6626, 0.8374], ["Hf", 0.3966, 0.4304, 0.2766], ["O", 0.2745, 0.9441, 0.8838], ["O", 0.8243, 0.4541, 0.311], ["O", 0.0232, 0.6544, 0.8159], ["O", 0.2206, 0.6642, 0.7513], ["O", 0.64, 0.5042, 0.8287], ["O", 0.943, 0.5762, 0.447], ["Mg", 0.9909, 0.2199, 0.6587], ["O", 0.0418, 0.4069, 0.6892], ["Mg", 0.8403, 0.5545, 0.5185], ["O", 0.5252, 0.6257, 0.2958], ["O", 0.7724, 0.3005, 0.6414], ["Mg", 0.585, 0.9879, 0.5114], ["Mg", 0.665, 0.2501, 0.4431], ["Hf", 0.9893, 0.941, 0.3742], ["O", 0.02, 0.3941, 0.3919], ["Hf", 0.8478, 0.5876, 0.3829], ["Hf", 0.4964, 0.4915, 0.7723], ["Hf", 0.1597, 0.2527, 0.7856], ["Hf", 0.1852, 0.7649, 0.3059], ["O", 0.3403, 0.2842, 0.4687], ["O", 0.9212, 0.8361, 0.8801], ["O", 0.6795, 0.7162, 0.6376], ["O", 0.3781, 0.4999, 0.6844], ["O", 0.9287, 0.4555, 0.553], ["O", 0.53, 0.6966, 0.7653], ["O", 0.9628, 0.8699, 0.6651], ["Hf", 0.9229, 0.1879, 0.4203], ["O", 0.2536, 0.928, 0.2531], ["Mg", 0.4484, 0.1646, 0.5526], ["O", 0.6767, 0.9597, 0.8321], ["O", 0.3624, 0.2782, 0.7527], ["Mg", 0.6972, 0.7941, 0.321], ["O", 0.3142, 0.4501, 0.8121], ["Mg", 0.4291, 0.3532, 0.6697], ["O", 0.058, 0.2327, 0.4879], ["O", 0.0805, 0.5808, 0.2668], ["Hf", 0.1112, 0.4433, 0.3139], ["Mg", 0.1305, 0.5915, 0.4297], ["Mg", 0.0022, 0.953, 0.7429], ["O", 0.7902, 0.1658, 0.4967], ["O", 0.7084, 0.6227, 0.4982], ["O", 0.6621, 0.1736, 0.8592], ["O", 0.6622, 0.4121, 0.3993], ["O", 0.7423, 0.1653, 0.3841], ["O", 0.164, 0.9713, 0.785], ["Mg", 0.6122, 0.3605, 0.3184], ["O", 0.83, 0.7688, 0.7721], ["O", 0.242, 0.9388, 0.6727], ["O", 0.1992, 0.5489, 0.4985], ["Mg", 0.6856, 0.353, 0.846], ["O", 0.8417, 0.8875, 0.5328], ["Mg", 0.7007, 0.359, 0.7072], ["Mg", 0.956, 0.4755, 0.6339], ["O", 0.1244, 0.3424, 0.5929], ["O", 0.4988, 0.5916, 0.4337], ["O", 0.9569, 0.0776, 0.804], ["Mg", 0.0455, 0.3853, 0.5265], ["O", 0.8533, 0.9746, 0.4254], ["Mg", 0.5232, 0.6949, 0.6807], ["O", 0.3533, 0.9296, 0.3549], ["O", 0.0268, 0.3415, 0.7997], ["Hf", 0.3542, 0.0881, 0.3056], ["O", 0.9499, 0.2636, 0.281], ["O", 0.0795, 0.0817, 0.5757], ["Mg", 0.7734, 0.2397, 0.3077], ["O", 0.1862, 0.662, 0.6256], ["O", 0.4174, 0.94, 0.7786], ["O", 0.8206, 0.0752, 0.6181], ["O", 0.0498, 0.89, 0.4484], ["Mg", 0.5438, 0.44, 0.466], ["O", 0.5902, 0.8346, 0.3798], ["O", 0.4164, 0.4913, 0.5518], ["O", 0.9254, 0.5857, 0.6933], ["O", 0.5703, 0.4205, 0.2447], ["O", 0.2296, 0.7808, 0.4663], ["Mg", 0.2633, 0.2618, 0.3911], ["O", 0.3482, 0.2321, 0.6045], ["O", 0.0078, 0.7335, 0.5645], ["Mg", 0.355, 0.0704, 0.7416], ["Mg", 0.8094, 0.8966, 0.8318], ["Hf", 0.0401, 0.9096, 0.5297], ["O", 0.1908, 0.1917, 0.8663], ["O", 0.5144, 0.8698, 0.6758], ["Mg", 0.4998, 0.9773, 0.8566], ["Mg", 0.2218, 0.5012, 0.6472], ["O", 0.4159, 0.2968, 0.3315], ["Mg", 0.1708, 0.0659, 0.6468], ["Mg", 0.6095, 0.648, 0.5641], ["O", 0.2782, 0.4257, 0.3441], ["Mg", 0.0158, 0.1295, 0.2817], ["Hf", 0.6352, 0.0878, 0.6568], ["Mg", 0.3449, 0.6379, 0.8026], ["H", 0.2345, 0.511, 0.2107], ["H", 0.9018, 0.504, 0.2835], ["H", 0.6412, 0.4932, 0.2216], ["H", 0.2104, 0.1408, 0.2201], ["H", 0.3417, 0.7127, 0.9027], ["H", 0.2744, 0.2654, 0.8835], ["H", 0.2567, 0.8829, 0.9156], ["H", 0.9071, 0.4984, 0.9049]]}, "definitions": "The barrier for holes is the channel's valence edge less the insulator's, and that for electrons is the insulator's conduction edge less the channel's. By our own rule, the glass's valence edge passes over one filled level for every 20 anions, which in oxides usually puts it 0.2 to 0.7 eV under the highest, and with nitrogen can put it further. Its conduction edge passes over up to as many empty levels that are spread over fewer than ten atoms.", "run_times": ["r²SCAN and HSE06 on the channel in our DFT code, 2 runs (3 to 12 atoms): 8 to 30 s each on 16 vCPUs (AMD EPYC, Intel Xeon).", "melt, quench and vibrations of the glass with PET-MAD, 6 runs (115 atoms): 2,476 to 5,601 s each on 4 vCPUs (AMD EPYC).", "r²SCAN relaxation of the glass in our DFT code, 6 runs (115 atoms): 113 to 581 s each on 16 vCPUs (AMD EPYC, Intel Xeon).", "levels of the glass in our DFT code, once with HSE06 and twice with dielectric-dependent PBE0, 6 runs (115 atoms): 352 to 670 s each on 16 vCPUs (AMD EPYC, Intel Xeon).", "melt and quench of the film with PET-MAD, 16 runs (141 atoms): 2,370 to 2,700 s each on 4 vCPUs (AMD EPYC).", "relaxation of the sheet on the film with PET-MAD and D3, 16 runs (177 atoms): 572 to 743 s each on 4 vCPUs (AMD EPYC).", "r²SCAN+rVV10 relaxation of the stack in our DFT code, 16 runs (177 atoms): 87 to 175 s each on 16 vCPUs (AMD EPYC, Intel Xeon)."]}